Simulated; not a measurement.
{"formula": "Ga2SnSb", "space_group": "I-42d", "property": "Bader charges", "method": {"name": "r²SCAN+rVV10, with Bader's analysis of the density", "program": "our DFT code", "known_error": "In our tests on over 100 crystals, our DFT code's and VASP's mean charges of an element differed by 0.01 e in the median, and by about 0.3 e at most, in perchlorates, where our DFT code's match a calculation with all the electrons."}, "notes": ["A Bader charge is not an oxidation state: in a salt it's usually smaller, and in an alloy it also counts how the atoms share the space.", "Our own script averages the atoms' charges, and gives any maximum of the density on a bond between two like atoms of a non-metal or metalloid to those atoms.", "Electrons between the atoms, as in an electride, count as an atom's unless the density has a maximum there.", "The values leave out spin–orbit coupling."], "structure": {"cell": {"a": 6.171, "c": 12.012}, "sites": [["Ga", "8d", 0.2495, 0.25, 0.125], ["Sn", "4a", 0, 0, 0], ["Sb", "4b", 0, 0, 0.5]], "relaxed_in": "r²SCAN+rVV10", "starting_structure": "a calculated one from the Alexandria database"}, "values": {"mean_charges_e": {"Ga": 0.15, "Sn": 0.02, "Sb": -0.31}, "mean_basin_volumes_Å3": {"Ga": 22.8, "Sn": 32.7, "Sb": 36.0}}, "ground_state": {"method": "r²SCAN+rVV10", "program": "our DFT code", "energy_above_hull_meV_per_atom": 100, "magnetic_order": "none"}, "run_times": {"this_property": ["Our DFT code, r²SCAN+rVV10 single point with Bader charges (8 atoms, 392 k-points): 47 s on 4 vCPUs (AMD EPYC)."]}}